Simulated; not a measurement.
{"formula": "Pt2B", "space_group": "P6_3/mmc", "property": "relaxed structure and ground state", "method": {"name": "BLYP", "program": "dft", "in_general": "The crystal is relaxed with density functional theory in a plane-wave PAW code, using BLYP, a GGA functional, with spin. DFT starts from a learned potential's guess (PET-MAD or PET-OMat) where that lies near the starting structure, and from the starting structure too where the guess goes far. A few collinear magnetic orders are tried wherever a moment survives, and the relaxation keeps the starting symmetry unless such an order lowers it. All this is at 0 K, for perfectly ordered crystals, without zero-point energy, spin–orbit coupling, a Hubbard U or long-range dispersion forces."}, "values": {"volume_Å3_per_atom": 13.8, "density_g_per_cm3": 16.08, "formation_energy_eV_per_atom": -0.143, "band_gap_eV": 0.0, "magnetic_order": "none"}, "structure": {"cell": {"a": 3.02, "c": 10.487}, "sites": [["Pt", "4f", "1/3", "2/3", 0.6176], ["B", "2c", "1/3", "2/3", 0.25]], "relaxed_in": "BLYP", "starting_structure": "a calculated one from the Materials Project", "before_relaxation": {"space_group": "P6_3/mmc", "cell": {"a": 2.928, "c": 10.357}, "sites": [["Pt", "4f", "1/3", "2/3", 0.6162], ["B", "2c", "1/3", "2/3", 0.25]]}}, "notes_on_the_results": {"notes": ["Relaxed Pt₂B: space group P6_3/mmc, 6 atoms in the primitive cell, 13.80 Å³ per atom, 16.08 g/cm³", "Neighbours: Pt has 3 B at 2.23 Å and 10 Pt (1 at 2.78 and 9 at 3.02 Å). B has 6 Pt at 2.23 Å [BPt₆ trigonal prism].", "Formation energy: −0.143 eV per atom, from fcc Pt (space group Fm-3m) and α-rhombohedral B (space group R-3m).", "Magnetism: no moments. No lower state came from starting with parallel spins.", "Band gap (BLYP): none, so it is a metal. The density of states at the Fermi level, averaged over about 0.1 eV, is 0.55 per eV per atom."], "on_the_method": {"caveats": ["This is the hexagonal structure that was first published. A later study finds Pt₂B to be monoclinic."]}}, "run_times": {"this_calculation": ["BLYP single point, 5 runs (6 atoms): from 5 s (576 k-points, light settings) to 9 s (576 k-points, spin-polarised, light settings) on 4 vCPUs, summing to 32 s.", "BLYP relaxation, 2 runs (6 atoms): 9 s (1,280 k-points, 5 steps) and 11 s (676 k-points, 6 steps) on 4 vCPUs (AMD EPYC).", "BLYP single point with band energies (6 atoms, 676 k-points, bands at 226 k-points): 9 s on 4 vCPUs (AMD EPYC).", "Together these used 4.1 vCPU-minutes."]}}